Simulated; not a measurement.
{"property": "core-level binding energies and their shifts (XPS)", "surface": "aminated monoclinic HfO₂(001), with 3.8 bridging NH₂ and 3.8 bridging OH per nm²", "species": "ClF3 (chlorine trifluoride), after a reaction on the surface. It is split into ClF (with no bond to the surface) and 2 × F (bonded to the surface's Hf). Within the adsorbate 2 Cl–F bonds opened. Within the slab 1 Hf–N and 1 O–H bonds opened and 1 N–O and 1 O–H bonds formed.", "structure_from": "r²SCAN+rVV10 in our DFT code relaxed it, after a search with a learned potential. That search was for the whole adsorbate and met this product on the way, so other products may lie lower, and the barrier to it wasn't calculated. In that functional it lies at -3.72 eV from the clean slab and the free adsorbate.", "series": ["Core levels of the products of the adsorption of fluorinating gases on aminated monoclinic HfO₂(001), with 3.8 bridging NH₂ and 3.8 bridging OH per nm², changing the gas", "Core levels of the products of the adsorption of the compounds MF3 on aminated monoclinic HfO₂(001), with 3.8 bridging NH₂ and 3.8 bridging OH per nm², changing the central atom M", "Core levels of the products of the adsorption of ClF3 on monoclinic HfO₂(001), changing how the surface is ended"], "slab": "The slab was cut from the bulk crystal, with 4 trilayers, of which the lowest is held. NH₃ was split on it, at places that were sought with the learned potential PET-MAD and ranked in r²SCAN+rVV10. Its back has the same ending, which is held too. Here its cell has 24 H, 8 N, 64 O, 32 Hf, Cl and 3 F in all, on 1.06 nm², which makes 0.95 of the added species per nm². The clean face is metastable, as a rearranged form of a slab of 128 atoms lies about 0.5 eV lower in r²SCAN+rVV10.", "definition": "A binding energy is the energy that takes one electron out of that atom's core shell, with the other electrons relaxed and the nuclei held, as in the main line of an X-ray photoelectron spectrum (XPS). It counts from the clean face's vacuum level, with the substrate's own lines held where they are on the clean face, as spectra are aligned in practice. A measured spectrum counts from the sample's Fermi level, and so lies several eV lower, so it's the distances between the lines here, the substrate's included, that compare with one. A shift is this line less the other, so that a positive one is a higher binding energy. Its initial-state part is the change in the depth of the shell's Kohn–Sham level without a hole, and its final-state part is the rest, which is negative where the hole is better screened. Satellites, multiplets and vibrations are left out.", "method": "Plane-wave PAW DFT in VASP 6.6.1, in r²SCAN, HSE06 and PBEsol, all on that one structure, with a cutoff of 450 eV, real-space projectors, Gaussian smearing of 0.05 eV, the Γ point, and the Coulomb kernel cut off across the vacuum. The PAW files are H, N_GW, O, Hf_sv_GW, Cl_GW and F. Each energy is the difference of two self-consistent total energies, with and without the hole (ΔSCF). The hole is spherical and has no spin, and the rest of the core is frozen. The runs have no spin. The electron leaves the slab. Our own classical correction turns the thin slab, with a hole in every cell, into a thick solid with one hole. It treats the hole as a charge in a layered dielectric (after Komsa and Pasquarello, Phys. Rev. Lett. 110, 095505, 2013), whose permittivity is the slab's own answer to a field in r²SCAN. With a hole the bands' fillings are held, with few or no empty bands, so VASP's warnings of too few bands and of their order are expected. The energy is minimised until a step gains under 3 meV, or for at most 16 steps (twice, if those still gain over 30), in PBEsol from the ground state's orbitals, and then in each other functional from the last one's. That aims at the state which grows out of the ground state, though where the hole pulls an empty level down, electrons can drift into it. Charges are Bader's, from critic2, and count the hole's own. They're only a rough guide to a shift, since a hole makes its atom's basin swell, and the border between two atoms of one element moves easily. So a species' gain of Bader electrons overstates what the hole draws from the slab, most of all where its atom is bonded to the surface. A bond here is a distance within about 0.4 Å of the sum of two covalent radii.", "scale": "The calculation gives only differences, so each functional is made to match one measured line of each element, which no shift depends on: F 1s at 694.31 eV in HF gas (as given by Beach, 1985); Cl 2p3/2 at 207.39 eV in HCl gas (as given by Beach, 1985); Hf 4f7/2 at 14.2 eV from the Fermi level in hafnium (as given by the X-Ray Data Booklet), with HSE06 made to match r²SCAN on HfCl4 gas instead; O 1s at 539.9 eV in H2O gas (as given by Ozaki et al., 2016); N 1s at 405.52 eV in NH3 gas (as given by Jana and Herbert, 2023). ", "known_errors": "Our lab check was on OH, water and small molecules on oxides, half of them on TiO₂. r²SCAN missed 14 measured shifts between two lines of one element in one sample by 0.30 eV on average, or 11% of their mean size (HSE06 by 0.31 eV and PBEsol by 0.29 eV), and by 1.1 at most, and had the right sign in 14 of the 14 of 0.2 eV or more. It missed 4 distances between lines of unlike elements by 0.34 eV on average, or 0.16% (HSE06 by 0.26 eV and PBEsol by 0.53 eV), and by 0.5 at most. That met our own marks. It had no case like this one, with such a species on this sort of substrate, so these values' errors may be larger. A transition metal's own line in a compound is less sure: r²SCAN missed 6 measured shifts of Ti, Cr, Fe and Co between gases by 0.45 eV on average, or 18% (HSE06 by 0.30 eV). The scale of Hf is set in a metallic crystal, and carries over to other materials less well. On such scales r²SCAN's binding energies of gases were off from measurements by -0.1 to +0.1 eV for Sn, -1.2 to -0.3 eV for Ti, -1.1 to -0.3 eV for Cr, +0.3 to +0.4 eV for Fe and +0.2 to +0.9 eV for Co (at most 0.3%), and no other element was tested. A distance between such a line and another element's has that error too, and shifts between like compounds should be surer. On the molecules by which we chose the PAW files, r²SCAN's shifts differed on average from those of all-electron PySCF, whose whole core relaxes, by 0.03 eV for F (3%; 8 molecules; 0.01 eV in the final-state part alone), 0.09 eV for Cl (3%; 7 molecules; 0.03 eV in the final-state part alone), 0.04 eV for Hf (2%; 3 molecules; 0.25 eV in the final-state part alone), 0.03 eV for O (2%; 8 molecules; 0.05 eV in the final-state part alone) and 0.04 eV for N (1%; 8 molecules; 0.02 eV in the final-state part alone). In tests on a few insulators and semiconductors, a line moved by 0.03 eV on average and 0.16 at most with the holes twice as far apart, at the same coverage (21 holes, in PBEsol); by 0.03 eV on average and 0.10 at most with a thicker slab (9 holes, in PBEsol); by 0.01 eV on average and 0.08 at most with a finer k-mesh (15 holes, in PBEsol); by 0.03 eV on average and 0.13 at most with a cutoff of 600 eV and exact projectors (9 holes, in r²SCAN). Between our thin slabs of one compound, the distance of the substrate's own lines from each other varies by up to about 0.4 eV (0.7 in SrTiO₃). No shift of a surface species from a free molecule was checked against measurements, and such a one also has the error of the face's vacuum level. The lines are for this coverage, and include the field of the species in the other cells. In three PBEsol tests outside metals, a quarter of the coverage moved a line by 0.14 to 0.37 eV, or 14 to 27% of the species' change to the vacuum level. A line also depends on its structure: bonds 0.02 Å shorter moved one molecule's Hf 4f by 0.22 eV.", "not_calculated": "The lines of 1 further sort of atom in or beside the species.", "substrate": {"about": "Its own lines are of a hole on one atom near the clean slab's middle, which is only 5 Å under its outermost atoms, moved by their initial-state shifts to the mean of that element's atoms there.", "binding_energy_eV": {"Hf 4f7/2": {"r²SCAN": 20.8, "HSE06": 20.77, "PBEsol": 20.41}, "O 1s": {"r²SCAN": 534.71, "HSE06": 534.7, "PBEsol": 534.81}}, "standard_deviation_of_those_atoms'_levels_in_r²SCAN_eV": {"Hf": 0.02, "O": 0.16}, "electronic_permittivity_in_the_slab's_middle_in_r²SCAN": 4.3, "change_of_the_vacuum_level_from_the_clean_face's_in_r²SCAN_eV": 0.22}, "lines": [{"line": "F 1s", "atom": "F1", "which_is": "F, bonded to Hf of the surface", "atoms_like_it_with_itself": 2, "bond_lengths_ang": {"surface Hf": [2.01]}, "hydrogen_bonds": ["accepted from N, 1.85 Å from the H"], "height_over_the_clean_face's_outermost_heavy_atom_ang": 0.6, "binding_energy_eV": {"r²SCAN": 688.04, "HSE06": 687.94, "PBEsol": 688.1}, "shifts": [{"from": "free ClF3's F bonded to Cl (the mean of 3 such atoms, at 693.16 eV in r²SCAN, which lie from 692.35 to 694.77)", "eV": {"r²SCAN": -5.12, "HSE06": -5.17, "PBEsol": -5.08}, "initial-state_part_in_r²SCAN_eV": -3.95, "final-state_part_in_r²SCAN_eV": -1.17}], "in_r²SCAN": {"bader_charge_without_and_with_the_hole_e": [-0.76, 0.0], "species'_gain_of_bader_electrons_with_the_hole": 0.22, "correction_for_the_hole's_images_already_included_eV": 3.19}}, {"line": "Cl 2p3/2", "atom": "Cl2", "which_is": "Cl in ClF (which has no bond to the surface), bonded to F", "atoms_like_it_with_itself": 1, "bond_lengths_ang": {"F": [1.65]}, "height_over_the_clean_face's_outermost_heavy_atom_ang": 2.5, "binding_energy_eV": {"r²SCAN": null, "HSE06": null, "PBEsol": null}}, {"line": "F 1s", "atom": "F3", "which_is": "F in ClF (which has no bond to the surface), bonded to Cl", "atoms_like_it_with_itself": 1, "bond_lengths_ang": {"Cl": [1.65]}, "height_over_the_clean_face's_outermost_heavy_atom_ang": 1.3, "binding_energy_eV": {"r²SCAN": null, "HSE06": null, "PBEsol": null}}, {"line": "Hf 4f7/2", "atom": "Hf4", "which_is": "surface Hf bonded to 5 O and N, and to F of the species", "atoms_like_it_with_itself": 1, "bond_lengths_ang": {"O": [2.02, 2.08, 2.2, 2.23, 2.31], "N": [2.23], "species F": [2.01]}, "height_over_the_clean_face's_outermost_heavy_atom_ang": -1.1, "binding_energy_eV": {"r²SCAN": 20.68, "HSE06": 20.65, "PBEsol": 20.3}, "shifts": [{"from": "the substrate's own line", "eV": {"r²SCAN": -0.12, "HSE06": -0.12, "PBEsol": -0.11}, "initial-state_part_in_r²SCAN_eV": -0.37, "final-state_part_in_r²SCAN_eV": 0.25}], "in_r²SCAN": {"bader_charge_without_and_with_the_hole_e": [2.65, 2.81], "correction_for_the_hole's_images_already_included_eV": 3.01}}, {"line": "Hf 4f7/2", "atom": "Hf5", "which_is": "surface Hf bonded to 5 O and N, and to F of the species", "atoms_like_it_with_itself": 1, "bond_lengths_ang": {"O": [2.08, 2.14, 2.19, 2.2, 2.32], "N": [2.23], "species F": [1.97]}, "height_over_the_clean_face's_outermost_heavy_atom_ang": -1.1, "binding_energy_eV": {"r²SCAN": 21.1, "HSE06": 21.1, "PBEsol": 20.69}, "shifts": [{"from": "the substrate's own line", "eV": {"r²SCAN": 0.3, "HSE06": 0.33, "PBEsol": 0.27}, "initial-state_part_in_r²SCAN_eV": 0.03, "final-state_part_in_r²SCAN_eV": 0.27}], "in_r²SCAN": {"bader_charge_without_and_with_the_hole_e": [2.68, 2.83], "correction_for_the_hole's_images_already_included_eV": 3.02}}, {"line": "O 1s", "atom": "O6", "which_is": "surface O bonded to N and 2 Hf", "atoms_like_it_with_itself": 1, "bond_lengths_ang": {"N": [1.45], "Hf": [2.16, 2.33]}, "hydrogen_bonds": ["accepted from O, 1.78 Å from the H"], "height_over_the_clean_face's_outermost_heavy_atom_ang": -0.6, "binding_energy_eV": {"r²SCAN": 537.32, "HSE06": 537.34, "PBEsol": 537.38}, "shifts": [{"from": "the substrate's own line", "eV": {"r²SCAN": 2.61, "HSE06": 2.64, "PBEsol": 2.57}, "initial-state_part_in_r²SCAN_eV": 1.93, "final-state_part_in_r²SCAN_eV": 0.68}], "in_r²SCAN": {"bader_charge_without_and_with_the_hole_e": [-0.87, -0.5], "correction_for_the_hole's_images_already_included_eV": 3.1}}, {"line": "N 1s", "atom": "N7", "which_is": "surface N bonded to 2 H, O and Hf", "atoms_like_it_with_itself": 1, "bond_lengths_ang": {"H": [1.02, 1.03], "O": [1.45], "Hf": [2.31]}, "hydrogen_bonds": ["donated to F, 1.85 Å from the H"], "height_over_the_clean_face's_outermost_heavy_atom_ang": 0.2, "doubt": "Its energy was slow to settle, probably as electrons drifted into a level that the hole pulls down. So every functional's value may include some or all of that transfer, and a measured line may be split, or lie higher. ", "binding_energy_eV": {"r²SCAN": 405.75, "HSE06": 405.83, "PBEsol": 405.66}, "in_r²SCAN": {"bader_charge_without_and_with_the_hole_e": [-0.77, -0.88], "correction_for_the_hole's_images_already_included_eV": 3.16}}, {"line": "O 1s", "atom": "O8", "which_is": "surface O bonded to H and 2 Hf", "atoms_like_it_with_itself": 1, "bond_lengths_ang": {"H": [0.97], "Hf": [2.12, 2.14]}, "hydrogen_bonds": ["donated to O, 1.78 Å from the H"], "height_over_the_clean_face's_outermost_heavy_atom_ang": -0.4, "binding_energy_eV": {"r²SCAN": 535.93, "HSE06": 535.92, "PBEsol": 535.92}, "shifts": [{"from": "the substrate's own line", "eV": {"r²SCAN": 1.22, "HSE06": 1.22, "PBEsol": 1.11}, "initial-state_part_in_r²SCAN_eV": 0.31, "final-state_part_in_r²SCAN_eV": 0.91}], "in_r²SCAN": {"bader_charge_without_and_with_the_hole_e": [-1.32, -0.81], "correction_for_the_hole's_images_already_included_eV": 3.07}}], "agreement_of_the_functionals": {"shifts_whose_sign_they_agree_on": 5, "shifts_whose_sign_they_disagree_on": 0, "their_mean_span": "0.07 eV, or 4% of the shifts' mean size"}, "clean_face's_top_atoms'_binding_energies_in_r²SCAN_eV": ["N bonded to 2 H and 2 Hf, 0.0 Å deep: 402.16", "Hf bonded to 5 O and N, 1.3 Å deep: 20.60", "O bonded to H and 2 Hf, 0.9 Å deep: 535.74", "Hf bonded to 6 O and N, 1.6 Å deep: 20.81", "O bonded to 2 Hf, 0.4 Å deep: 534.07", "O bonded to 3 Hf, 1.8 Å deep: 534.58", "O bonded to 4 Hf, 2.9 Å deep: 535.05"], "structure": {"about": "In Å, with z along the outward normal. The atoms with lines are numbered, and the rest of the species and the slab's nearest atoms follow.", "cell_ang": [[10.179, 0.0, 0.0], [0.0, 10.368, 0.0], [0.0, 0.0, 25.0]], "atoms": ["F1 0.00 0.00 0.00", "Cl2 -0.91 -4.92 1.95", "F3 0.17 -4.85 0.70", "Hf4 -0.86 -0.72 -1.67", "Hf5 -5.85 -5.99 -1.69", "O6 -9.43 -7.18 -1.17", "N7 -10.57 -7.58 -0.37", "O8 -7.67 -5.12 -0.98", "F -5.19 -5.24 0.01", "H -8.36 -5.80 -0.86", "H -10.37 -7.30 0.59", "H -10.62 -8.61 -0.37", "O -2.40 0.38 -0.97", "O 0.41 0.71 -2.49", "O -4.69 -4.44 -2.47", "Hf -8.07 -3.48 -2.25", "Hf -11.05 -5.98 -1.96", "H -6.00 -3.28 -0.38", "H 1.50 -1.26 -0.94", "O -3.98 -7.10 -1.43", "O -6.48 -7.50 -3.15", "O 0.98 -1.91 -1.47", "O -1.42 -2.29 -3.15", "N -1.73 -2.41 -0.52", "N -6.81 -7.63 -0.53", "O -1.90 0.23 -3.50", "O -6.96 -4.95 -3.45", "H -3.44 -6.40 -0.97", "Hf -7.98 -8.73 -2.12", "H -0.99 -3.03 -0.21", "H -7.28 -7.30 0.31", "O -9.82 -4.51 -2.48", "N -6.70 -2.59 -0.68"]}, "run_times": ["the ground state of a slab in VASP, in PBEsol and then r²SCAN and then HSE06, with its answer to a field (132 atoms): 2,020 s on 16 vCPUs (Intel Xeon).", "a core hole of a slab in VASP, in PBEsol and then r²SCAN and then HSE06, 8 runs (132 atoms): 1,253 to 2,280 s each on 16 vCPUs (AMD EPYC, Intel Xeon).", "a core hole of a slab in VASP, in r²SCAN and then HSE06, 2 runs (132 atoms): 1,569 to 2,583 s each on 16 vCPUs (Intel Xeon)."]}